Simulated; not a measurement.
{"formula": "Nb2Ru5GaB2", "space_group": "P4/mbm", "property": "relaxed structure and formation energy", "method": {"name": "r²SCAN", "program": "dft", "known_error": "On alloys and other crystals with few anions or none in our tests, it missed measured formation enthalpies by 0.05 eV per atom and volumes by 1.5% on average. Its competing phases and elements may have used any of our builds. Put on one zero, their energies agreed within 0.13 meV per atom in nine of ten, but about one magnetic run in fifty ended in another state."}, "notes": ["A learned potential took the relaxation's first steps, and DFT finished it. No distortion of lower symmetry was looked for, except any that an order of spins or orbitals brings, so the crystal may be unstable against one.", "The hull is built from a list of measured and predicted phases of these elements, in the same method. Most of those were relaxed by a learned potential and then loosely by DFT, which in a few left the potential's cell as it was.", "In our tests the cohesive energies of 22 transition metals missed by 0.4 eV per atom on average, and a compound carries its elements' errors in proportion.", "The states at the Fermi level are averaged over about 0.1 eV.", "A label such as Ru1 counts that element's sites, in the structure's order.", "Our list of phases has no other structure of this formula, so none was compared."], "structure": {"cell": {"a": 9.249, "c": 2.984}, "sites": [["Nb", "4g", 0.1762, 0.6762, 0], ["Ru", "2c", 0, 0.5, 0.5], ["Ru", "8j", 0.0695, 0.2153, 0.5], ["Ga", "2a", 0, 0, 0], ["B", "4g", 0.375, 0.875, 0]], "relaxed_in": "r²SCAN", "before_relaxation": {"source": "a calculated one from the Alexandria database", "space_group": "P4/mbm", "cell": {"a": 9.34, "c": 3}, "sites": [["Nb", "4g", 0.1766, 0.6766, 0], ["Ru", "2c", 0, 0.5, 0.5], ["Ru", "8j", 0.0691, 0.2157, 0.5], ["Ga", "2a", 0, 0, 0], ["B", "4g", 0.3751, 0.8751, 0]]}}, "values": {"formation_energy_eV_per_atom": -0.555, "energy_above_hull_meV_per_atom": 0, "cohesive_energy_eV_per_atom": 6.51, "band_gap_eV": 0.0, "states_at_fermi_level_per_eV_per_atom": 0.43, "unenhanced_sommerfeld_coefficient_mJ_per_K2_per_mol_of_atoms": 1.01, "density_g_per_cm3": 10.18, "volume_Å3_per_atom": 12.76, "magnetic_order": "none", "dimensions_of_bonding": 3, "is_polar": false, "nearest_neighbours_Å": {"Ru–B": 2.16, "Ru–Ga": 2.57, "Nb–B": 2.6}, "neighbours": {"Nb": "3 B (1 at 2.60 and 2 at 2.83 Å), 10 Ru (2 at 2.75, 4 at 2.81 and 4 at 2.90 Å) and 2 Nb at 2.98 Å", "Ru1": "4 B at 2.21 Å, 6 Ru (4 at 2.71 and 2 at 2.98 Å) and 4 Nb at 2.75 Å", "Ru2": "2 B at 2.16 Å (87° apart), 2 Ga at 2.57 Å, 6 Ru at 2.71 to 2.98 Å and 4 Nb (2 at 2.81 and 2 at 2.90 Å)", "Ga": "8 Ru at 2.57 Å and 2 Ga at 2.98 Å", "B": "6 Ru (4 at 2.16 and 2 at 2.21 Å) and 3 Nb (1 at 2.60 and 2 at 2.83 Å)"}, "shortest_distances_of_other_pairs_Å": {"Nb–Ga": 3.41}, "lowest_mixture_of_other_formulas": [{"formula": "Nb5Ru10GaB4", "space_group": "P4/m", "share_of_atoms": 0.5, "formation_energy_eV_per_atom": -0.546, "structure_is_by_analogy": true}, {"formula": "Ru2NbGa", "space_group": "Fm-3m", "share_of_atoms": 0.3, "formation_energy_eV_per_atom": -0.587, "structure_is_from": "the Materials Project"}, {"formula": "RuB", "space_group": "P-6m2", "share_of_atoms": 0.2, "formation_energy_eV_per_atom": -0.356, "structure_is_by_analogy": true}], "energy_above_that_mixture_meV_per_atom": -35}, "notes_on_the_results": {"notes": ["The formation energy is relative to bcc Nb, hcp Ru, α-Ga and α-rhombohedral B.", "The relaxed crystal is itself among the listed phases, one from Alexandria.", "No lower state came from starting with parallel or opposed spins."]}, "run_times": {"relaxation_and_ground_state": ["The learned potential PET-MAD, first guess at the structure, which DFT may not use (20 atoms): 13 s on 4 vCPUs (AMD EPYC).", "r²SCAN single point, 6 runs (20 atoms): from 13 s (126 k-points, light settings) to 36 s (32 k-points, spin-polarised) on 4 vCPUs (Intel Xeon), summing to 2.7 min.", "r²SCAN single point, 6 runs: from 10 s (20 atoms, 352 k-points) to 18 s (40 atoms, 72 k-points, spin-polarised, light settings) on 16 vCPUs (AMD EPYC), summing to 77 s.", "r²SCAN relaxation, 2 runs (20 atoms): 8 s (144 k-points, 6 steps) and 14 s (352 k-points, 3 steps) on 16 vCPUs (AMD EPYC).", "r²SCAN single point with band energies (20 atoms, 162 k-points, bands at 114 k-points): 10 s on 16 vCPUs (AMD EPYC).", "Together these used 41 vCPU-minutes."]}}